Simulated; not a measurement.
{"formula": "Zn4SeS3", "space_group": "R3m", "property": "Seebeck coefficient against doping and temperature", "of": {"carriers": "electrons"}, "method": {"name": "Boltzmann equation at a constant relaxation time, on HSE06's bands with spin–orbit coupling, as our own script fitted them to its levels and r²SCAN's", "program": "The DFT code and BoltzTraP2 26.3.1", "known_error": "In our only tests with gaps over 1 eV in r²SCAN, on three oxides and TiCoSb, whose gaps reach 2.2 eV, it fell short of all 14 measured coefficients, typically by a third. Our checks add no k-points between the lines that a note describes, so a value can occasionally be off by several times what they show, above all where many bands cross near an edge, as in a supercell."}, "notes": ["Each mass is that of one parabolic band with as many electrons and the same conductivity or Seebeck coefficient.", "The values without an axis are for grains of all orientations side by side.", "While one sign of carrier conducts, the coefficient depends on how the relaxation time changes with energy, and not on its length. The second set of values has scattering in proportion to the density of states, which in doped crystals missed measurements by more, nearly always falling short, and sometimes had the wrong sign.", "The highest power factor is sought among the dopings of 10¹⁷ to 10²¹ per cm³ that give the coefficient the carriers' own sign, and leave the Fermi level within 0.5 eV of the gap.", "Doping only moves the Fermi level in the static crystal's bands, which is crude at 10²¹ per cm³. Phonon drag and polarons are left out, and whether the crystal can be so doped or so heated isn't calculated.", "The remaining notes are on the crystal's structure and ground state.", "The gap in r²SCAN is typically 20 to 30% too narrow, by our tests."], "caution": "Some of these results are doubtful; see the notes after them.", "structure": {"cell": {"a": 3.859, "c": 37.837}, "sites": [["Zn", "3a", 0, 0, 0], ["Zn", "3a", 0, 0, 0.2445], ["Zn", "3a", 0, 0, 0.4963], ["Zn", "3a", 0, 0, 0.748], ["Se", "3a", 0, 0, 0.3092], ["S", "3a", 0, 0, 0.0615], ["S", "3a", 0, 0, 0.558], ["S", "3a", 0, 0, 0.8097]], "relaxed_in": "r²SCAN", "starting_structure": "a calculated one from the Alexandria database"}, "values": {"net_doping_per_cm3": [1e+18, 1e+19, 1e+20, 1e+21], "seebeck_coefficient_microvolt_per_K": {"300 K": [-280, -111, -29, null], "600 K": [-370, -184, -57, null], "900 K": [-424, -233, -84, null]}, "seebeck_coefficient_with_scattering_by_density_of_states_microvolt_per_K": {"300 K": [-234, -76, -12, null], "600 K": [-319, -137, -25, null], "900 K": [-370, -180, -41, null]}, "seebeck_coefficient_by_axis_microvolt_per_K": {"a": {"300 K": [-280, -111, -29, null], "600 K": [-370, -184, -57, null], "900 K": [-425, -233, -84, null]}, "c": {"300 K": [-280, -111, -28, null], "600 K": [-370, -183, -57, null], "900 K": [-424, -233, -83, null]}}, "conductivity_over_relaxation_time_1e18_per_ohm_m_s": {"300 K": [0.15, 1.4, 11, null], "600 K": [0.14, 1.3, 11, null], "900 K": [0.13, 1.3, 11, null]}, "conductivity_over_relaxation_time_by_axis_1e18_per_ohm_m_s": {"a": {"300 K": [0.14, 1.4, 11, null], "600 K": [0.14, 1.3, 11, null], "900 K": [0.13, 1.3, 11, null]}, "c": {"300 K": [0.15, 1.4, 11, null], "600 K": [0.14, 1.3, 11, null], "900 K": [0.13, 1.3, 11, null]}}, "fermi_level_above_the_conduction_band_bottom_eV": {"300 K": [-0.01, 0.08, 0.37, null], "600 K": [-0.09, 0.05, 0.36, null], "900 K": [-0.19, 0.01, 0.34, null]}, "conductivity_mass_in_electron_masses": {"300 K": [0.19, 0.2, 0.25, null], "600 K": [0.2, 0.21, 0.25, null], "900 K": [0.22, 0.22, 0.26, null]}, "seebeck_mass_in_electron_masses": {"300 K": [0.19, 0.19, 0.21, null], "600 K": [0.19, 0.19, 0.21, null], "900 K": [0.2, 0.2, 0.21, null]}, "highest_power_factor_over_relaxation_time_1e10_W_per_m_K2_s": {"300 K": 1.8, "600 K": 4.8, "900 K": 8.6}, "doping_at_that_power_factor_per_cm3": {"300 K": 7e+18, "600 K": 2e+19, "900 K": 4e+19}, "seebeck_coefficient_at_that_power_factor_microvolt_per_K": {"300 K": -135, "600 K": -133, "900 K": -136}, "gap_of_these_bands_eV": 2.6}, "ground_state": {"method": "r²SCAN", "program": "dft", "energy_above_hull_meV_per_atom": 10, "magnetic_order": "none"}, "notes_on_the_results": {"notes": ["The bands are r²SCAN's, corrected by a fit to HSE06's own levels at 38 k-points. Near the edges the fit misses a point that is left out of it by about 1 meV, on average.", "The bands have a gap of 2.60 eV, against a gap of 2.03 eV in r²SCAN with spin–orbit coupling.", "The sums count the calculated bands' states within 1.2 eV of the band edges, with BoltzTraP2's limit on the Fermi function's argument (fd._FD_XMAX) set to 60. For the second set, our script finds the mean squared velocity at each energy in bins of 0.005 meV, on up to eight randomly shifted k-meshes.", "BoltzTraP2 interpolated the bands from 429 k-points that symmetry leaves distinct, and misses further points near the edges by about 1 meV. The crystal's lattice planes lie up to 12.6 Å apart, so each k-point near a band edge was put on a line of 16 across the zone, at right angles to those planes. As a check, the sums were repeated with lines of half as many, and with a Fourier series that is smoother from one line to the next, each time with other random shifts. That changes the given tables of Seebeck coefficients and conductivities by 3% or less, with a coefficient's size taken as at least 86 μV/K and at most 500.", "A null Seebeck coefficient at one doping is where the Fermi level would lie over 0.5 eV beyond the gap, which wasn't calculated."]}, "run_times": {"this_property": ["r²SCAN+SOC single point with band energies, 6 runs (8 atoms, 100 k-points): from 10 s (bands at 47 k-points) to 28 s (bands at 117 k-points) on 16 vCPUs, summing to 1.9 min.", "r²SCAN+SOC single point with band energies, 2 runs (8 atoms, 100 k-points): 20 s (bands at 3 k-points) and 20 s (bands at 8 k-points) on 4 vCPUs (AMD EPYC).", "Gaussian-process model of a hybrid's correction to the bands, 3 runs: 2 s each on 4 vCPUs (Intel Xeon), summing to 6 s.", "HSE06+SOC single point with band energies, 2 runs (8 atoms, 49 k-points, light settings): 2.0 min (bands at 12 k-points) and 2.5 min (bands at 18 k-points) on 16 vCPUs (AMD EPYC).", "BoltzTraP2, band interpolation and Boltzmann transport, 3 runs (8 atoms, 16 bands): from 38 s (429 irreducible k-points) to 46 s (229 irreducible k-points) on 4 vCPUs (AMD EPYC), summing to 2.2 min.", "Together these used 1.9 vCPU-hours."]}}